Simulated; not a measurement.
{"formula": "BaZnMnF6", "space_group": "P312", "property": "band gap and magnetic moments under pressure", "method": {"name": "r²SCAN+U (U = 1.7 eV on Mn), from cells of slightly less and more volume with the shape and atoms relaxed, at 0 K", "program": "dft", "known_error": "In our tests of r²SCAN on nine mostly stiff crystals without moments, the gap's dE/d ln V was on average 1.0 eV from the measured one and its dE/dP 7 meV per GPa, though a soft crystal's error per GPa can be many times that, and those tests say nothing of a magnet's slopes."}, "notes": ["The remaining notes are on the crystal's structure and ground state.", "In our tests on five chlorides and bromides, the gap in r²SCAN with a U was up to 1.5 eV too narrow. We have tested no fluoride, whose gap may be several eV too narrow.", "r²SCAN+U can choose the wrong magnetic order, or give one to a crystal that really has none."], "caution": "Some of these results are doubtful; see the notes after them.", "structure": {"cell": {"a": 5.486, "c": 5.552}, "sites": [["Ba", "1a", 0, 0, 0], ["Zn", "1d", "1/3", "2/3", 0.5], ["Mn", "1f", "2/3", "1/3", 0.5], ["F", "6l", 0.0111, 0.3799, 0.293]], "relaxed_in": "r²SCAN+U (U = 1.7 eV on Mn)", "starting_structure": "a calculated one from the Alexandria database"}, "values": {"gap_slope_with_pressure_meV_per_GPa": 1.4, "gap_slope_with_log_volume_eV": -0.08, "least_direct_gap_slope_with_log_volume_eV": -0.16, "log_moment_slope_with_log_volume": 0.0, "hydrostatic_bulk_modulus_GPa": 62.0}, "ground_state": {"method": "r²SCAN+U", "program": "dft", "energy_above_hull_meV_per_atom": 29, "band_gap_eV": 3.57, "magnetic_order": "ferromagnetic", "kind_of_order_is_decided_in_this_method": false}, "notes_on_the_results": {"notes": ["With 2% less and more volume (steps of 0.02 in ln V), and the shape and atoms relaxed, in the same magnetic order, the pressure changes by +1.29 and −1.19 GPa, which is a bulk modulus of 62.0 GPa. Each 1% of volume changes a by 0.24% and c by 0.51%.", "The r²SCAN+U gap changes by 0 meV when squeezed and by −3 meV when stretched, so dE/d ln V is −0.08 eV and dE/dP is 1.4 meV per GPa. The two sides differ, so that slope is rough.", "The least direct gap changes by +2 meV when squeezed and by −4 meV when stretched, so its dE/d ln V is −0.16 eV and its dE/dP is 2.5 meV per GPa.", "The integral of the spin density's size, which is 0.56 μB per atom, changes by 0.00% when squeezed and by 0.00% when stretched, so d ln m/d ln V is 0.00. The net moment doesn't change.", "A slope of under 1 eV in the volume is within the method's error, so even its sign is unsure.", "The remaining notes are on the crystal's structure and ground state.", "The magnetic order is undecided, since the lowest states are too close to rank with confidence.", "The gap depends on the order: in r²SCAN+U and on the same k-points, another state, with opposed spins and no net moment, has a gap that is 0.14 eV wider."]}, "run_times": {"this_property": ["r²SCAN+U relaxation in a fixed cell, 5 runs (9 atoms, 7×7×7 k-mesh, spin-polarised): from 14 s (1 step) to 23 s (4 steps) on 16 vCPUs (AMD EPYC), summing to 91 s.", "r²SCAN+U single point with band energies, 3 runs (9 atoms, 7×7×7 k-mesh, bands at 41 k-points, spin-polarised): 16 to 18 s each on 16 vCPUs (AMD EPYC), summing to 51 s.", "Together these used 38 vCPU-minutes."]}}